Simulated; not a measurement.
{"formula": "SrGa2Br6", "space_group": "R3", "property": "band gap", "method": {"name": "HSE06, without phonons or spin–orbit coupling, but for the values that name the coupling", "program": "dft"}, "notes": ["HSE06's band edges were sought on its k-mesh, at points where the ground state's bands lie at or near their edges, and where its own levels pointed to a narrower gap. So a place that symmetry doesn't fix is usually taken from those bands, and is only rough.", "Coordinates of k are in the reciprocal axes of the conventional cell."], "values": {"band_gap_eV": 4.19, "gap_type": "indirect, but nearly direct", "valence_top_at": "near k = (0, 0.36, 1.25)", "conduction_bottom_at": "zone-boundary point k = (0, 0, 1.5)", "least_direct_gap_eV": 4.22, "least_direct_gap_at": "zone-boundary point k = (0, 0, 1.5)", "band_gap_with_spin_orbit_eV": 4.16}, "structure": {"cell": {"a": 6.894, "c": 21.972}, "sites": [["Sr", "3a", 0, 0, 0], ["Ga", "3a", 0, 0, 0.2785], ["Ga", "3a", 0, 0, 0.387], ["Br", "9b", 0.0105, 0.3418, 0.0929], ["Br", "9b", 0.0126, 0.6732, 0.9061]], "relaxed_in": "r²SCAN+rVV10", "starting_structure": "a calculated one from the Open Quantum Materials Database"}, "ground_state": {"method": "r²SCAN+rVV10", "program": "dft", "energy_above_hull_meV_per_atom": 16, "band_gap_eV": 3.58, "magnetic_order": "none"}, "notes_on_the_results": {"notes": ["The gap with spin–orbit coupling is HSE06's, less the 0.03 eV that the coupling takes from the gap in r²SCAN on this structure."], "on_the_method": {"known_error": "In our tests on ten ionic halides to which it gave 4 to 6 eV, HSE06 was 1.1 to 2.6 eV narrower than the measured band gap."}}, "run_times": {"this_property": ["HSE06 single point with band energies (9 atoms, 25 k-points, bands at 6 k-points): 24 s on 16 vCPUs (AMD EPYC).", "r²SCAN single point, 2 runs (9 atoms): 8 s (50 k-points) and 8 s (196 k-points) on 4 vCPUs (AMD EPYC).", "r²SCAN single point with band energies, 2 runs (9 atoms, 50 k-points): 8 s (bands at 19 k-points) and 46 s (bands at 51 k-points) on 4 vCPUs (AMD EPYC).", "r²SCAN+SOC single point with band energies (9 atoms, 50 k-points, with a search for the band edges over many further k-points): 30 s on 16 vCPUs (AMD EPYC).", "Together these used 19 vCPU-minutes.", "Of these, the runs added for a study of the band edges with spin–orbit coupling (methods run: r²SCAN, r²SCAN+SOC) used 13 vCPU-minutes.", "A calculation may also rest on runs that weren't added for it."]}}